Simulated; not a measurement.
{"material": "amorphous Al₅₈Hf₃₀La₁₂ oxide", "family": "amorphous high-κ oxides", "design": {"base": "Al", "second": "Hf", "second_percent": 30, "third": "La", "third_percent": 12, "fourth": null, "fourth_percent": 0, "nitrogen": 0}, "nominal_atomic_percent": {"Al": 21.89, "Hf": 11.32, "La": 4.53, "O": 62.26}, "method": "One cell of this glass, which learned potentials quenched from the melt and DFT then relaxed. One cell's values scatter about the glass's. Springs kept the hot anions from pairing. So fast a quench leaves more disorder than a real glass has, and the composition may really crystallise or unmix. VASP then calculated the cells in r²SCAN+rVV10 at one k-point, without spin. A cell counts as relaxed if no force is over 0.15 eV/Å. A learned potential proposes how the ions follow a strain or a field, and directions in which it slides are pinned. That can leave one cell's modulus a fifth too high. The moduli are Voigt's averages, an upper bound. Neighbours are counted within 1.32 times the cation's usual distance to its three nearest anions, and their means are over the cations. The mean bond length averages each kind of bond's median. The formation energy is from the elements' crystals and molecules, whose runs had their own cutoff and k-meshes, with no correction. The electrons' responses are plain r²SCAN's. The spectrum is of independent electrons on a finer mesh, with the empty bands raised by HSE06's shift. Tauc's line is fitted where α is 30,000 to 200,000 per cm, and no gap is given where it ends well below the cells' lowest transitions. The index is at 633 nm, from ε∞ in a finite field, with that spectrum's dispersion.", "check_against_measurements": {"summary": "Against measurements on dense films and bulk glasses of oxides and oxynitrides, this method's mean error, and its root-mean-square error in a change, were: density 1% low and 5% (45 cases); Young's modulus 18% low and 21% (29 cases); index 1% high and 3% (34 cases); dielectric constant κ 3% low and 37% (76 cases); Tauc gap 13% low and 23% (31 cases, and 1 with no value). Over amorphous materials of all sorts, they were 1% high and 2% for 50 bond lengths, and 1% high and 13% for 53 coordination numbers. No formation energy or thermal conductivity was compared.", "properties": {"density": {"bar": "met", "least_change_taken_as_resolved": "12%"}, "Young's modulus": {"bar": "missed, with an error in a change of 21% (23% among films), against a bar of 11% and 64% for predicting no change", "least_change_taken_as_resolved": "26%"}, "refractive index": {"bar": "missed, with an error in a change of 4.1% among films, against a bar of 3.5% and 19% for predicting no change", "least_change_taken_as_resolved": "7%"}, "dielectric constant κ": {"bar": "missed, with an error in a change of 37% (45% among films), against a bar of 15% and 90% for predicting no change", "least_change_taken_as_resolved": "57%"}, "Tauc gap": {"bar": "missed, with an error in a change of 23%, against a bar of 9% and 39% for predicting no change", "least_change_taken_as_resolved": "26%"}, "mean bond length": {"bar": "missed, with an error in a change of 2.7% among films, against a bar of 2% and 22% for predicting no change", "least_change_taken_as_resolved": "4%"}, "mean coordination number": {"bar": "missed, with an error in a change of 13% (15% among films), against a bar of 10% and 69% for predicting no change", "least_change_taken_as_resolved": "17%"}}}, "atoms_in_the_cell": {"Al": 21, "Hf": 11, "La": 5, "O": 61}, "density_g_per_cm3": 5.819, "youngs_modulus_gpa": 140.068, "mean_coordination": 5.568, "mean_bond_length_angstrom": 2.047, "formation_energy_ev_per_atom": -3.439, "static_dielectric_constant": 12.666, "refractive_index": 1.869, "tauc_gap_ev": 5.687, "bulk_modulus_gpa": 110.159, "shear_modulus_gpa": 54.371, "electronic_dielectric_constant": 3.417, "hse06_gap_between_levels_at_gamma_ev": 5.029, "failures": [], "structure_from_the_learned_potential": {"cubic_cell_side_angstrom": 10.667, "positions_angstrom": {"Al": [[7.348, 5.442, 5.619], [3.546, 9.383, 4.459], [4.604, 5.789, 5.583], [3.179, 2.853, 8.629], [5.342, 4.979, 8.728], [0.837, 10.604, 8.644], [7.362, 2.54, 4.437], [9.83, 2.36, 5.549], [5.625, 0.407, 4.273], [5.374, 1.399, 9.621], [5.378, 6.973, 0.48], [2.14, 6.793, 4.376], [8.288, 7.931, 1.268], [1.324, 3.805, 6.873], [7.724, 1.822, 1.118], [9.657, 5.586, 7.848], [2.364, 2.182, 0.798], [2.608, 5.21, 10.383], [7.959, 2.787, 8.609], [2.847, 7.224, 1.907], [2.825, 0.678, 2.729]], "Hf": [[10.625, 10.609, 1.091], [9.506, 7.365, 3.898], [0.622, 9.773, 5.148], [7.595, 7.342, 8.733], [8.58, 10.337, 3.637], [10.596, 3.053, 10.158], [4.798, 2.987, 5.99], [2.904, 9.335, 10.224], [5.593, 9.995, 1.26], [7.895, 4.637, 0.354], [10.652, 7.422, 10.619]], "La": [[8.413, 10.597, 7.127], [0.342, 3.93, 2.884], [1.633, 7.465, 7.537], [4.503, 10.071, 7.33], [4.948, 3.968, 2.421]], "O": [[0.652, 3.207, 5.386], [2.192, 0.236, 1.085], [6.075, 6.396, 4.948], [4.323, 10.486, 2.883], [6.664, 8.375, 0.624], [7.369, 0.785, 5.07], [10.004, 0.686, 5.058], [6.18, 1.217, 0.586], [1.756, 3.85, 0.416], [0.182, 10.015, 7.151], [4.69, 2.055, 8.054], [3.706, 2.201, 10.314], [3.194, 7.928, 3.511], [3.448, 8.193, 8.733], [5.178, 9.481, 5.103], [10.529, 9.778, 2.984], [8.534, 2.514, 10.367], [1.887, 5.846, 2.926], [7.971, 5.964, 7.261], [10.564, 0.926, 9.744], [9.011, 2.889, 4.069], [4.465, 1.096, 5.568], [3.005, 3.401, 6.844], [5.806, 6.563, 9.411], [9.161, 8.99, 5.175], [2.545, 0.178, 8.709], [2.955, 2.394, 2.458], [4.25, 4.349, 4.573], [5.756, 2.252, 3.787], [1.318, 6.182, 9.745], [0.501, 2.011, 1.287], [9.401, 9.085, 0.406], [1.296, 3.043, 8.562], [8.44, 6.661, 10.576], [7.294, 3.366, 1.839], [9.769, 7.241, 8.557], [6.984, 1.265, 8.598], [2.989, 6.399, 5.829], [2.568, 9.17, 6.011], [5.201, 4.972, 7.029], [0.892, 9.086, 9.604], [9.872, 6.986, 1.927], [2.141, 10.6, 4.095], [6.892, 3.679, 5.681], [1.647, 8.114, 0.998], [6.696, 3.978, 9.333], [0.668, 7.641, 4.862], [8.818, 5.735, 4.651], [4.767, 10.347, 10.004], [9.009, 2.33, 7.141], [8.058, 8.437, 2.948], [8.914, 0.762, 1.841], [4.215, 8.356, 1.013], [9.292, 4.277, 8.964], [3.718, 5.974, 0.89], [9.828, 4.401, 0.939], [6.985, 8.971, 7.973], [0.496, 5.345, 7.044], [3.705, 4.559, 9.203], [6.327, 5.672, 1.257], [6.725, 10.582, 2.831]]}}, "structure_relaxed_by_dft": {"cubic_cell_side_angstrom": 10.623, "positions_angstrom": {"Al": [[7.29, 5.494, 5.62], [3.6, 9.355, 4.426], [4.567, 5.785, 5.642], [3.175, 2.815, 8.526], [5.333, 4.91, 8.7], [0.827, 10.566, 8.599], [7.314, 2.758, 4.001], [9.711, 2.398, 5.519], [5.642, 0.466, 4.246], [5.35, 1.401, 9.54], [5.344, 6.913, 0.48], [2.144, 6.763, 4.394], [8.235, 7.886, 1.283], [1.313, 3.791, 6.846], [7.636, 1.691, 1.233], [9.577, 5.533, 7.877], [2.37, 2.136, 0.744], [2.59, 5.172, 10.309], [7.921, 2.747, 8.654], [2.835, 7.195, 1.919], [2.868, 0.658, 2.693]], "Hf": [[0.024, 10.475, 1.051], [9.445, 7.4, 3.901], [0.655, 9.756, 5.107], [7.544, 7.325, 8.753], [8.581, 10.384, 3.599], [10.543, 3.001, 10.15], [4.825, 2.953, 5.881], [2.899, 9.269, 10.174], [5.59, 9.964, 1.205], [7.875, 4.56, 0.458], [10.583, 7.351, 10.614]], "La": [[8.366, 10.572, 7.04], [0.456, 3.815, 2.903], [1.543, 7.474, 7.512], [4.518, 9.974, 7.282], [4.775, 3.997, 2.412]], "O": [[0.609, 3.218, 5.368], [2.257, 0.2, 1.055], [6.007, 6.531, 5.104], [4.367, 10.418, 2.85], [6.638, 8.313, 0.571], [7.358, 0.87, 4.955], [9.996, 0.722, 5.056], [6.096, 1.262, 0.541], [1.757, 3.82, 0.424], [0.191, 9.913, 7.124], [4.714, 2.055, 7.969], [3.692, 2.17, 10.214], [3.215, 7.88, 3.521], [3.411, 8.107, 8.692], [5.259, 9.46, 5.027], [10.529, 9.718, 2.985], [8.448, 2.495, 10.451], [1.906, 5.817, 2.93], [7.9, 5.907, 7.299], [10.47, 0.919, 9.672], [9.051, 2.873, 3.959], [4.42, 1.041, 5.554], [2.986, 3.348, 6.753], [5.755, 6.503, 9.375], [9.124, 9.013, 5.145], [2.541, 0.156, 8.661], [2.932, 2.377, 2.424], [4.205, 4.419, 4.544], [5.579, 2.286, 3.811], [1.3, 6.152, 9.707], [0.559, 1.929, 1.244], [9.335, 9.01, 0.386], [1.291, 3.017, 8.53], [8.382, 6.554, 10.586], [7.26, 3.24, 2.088], [9.698, 7.198, 8.576], [6.973, 1.226, 8.582], [2.939, 6.363, 5.881], [2.599, 9.133, 5.965], [5.225, 4.844, 6.994], [0.867, 9.086, 9.623], [9.796, 6.969, 1.946], [2.177, 10.558, 4.052], [6.875, 3.761, 5.398], [1.621, 8.086, 1.023], [6.648, 3.924, 9.382], [0.667, 7.62, 4.846], [8.755, 5.785, 4.666], [4.766, 10.279, 9.941], [8.929, 2.374, 7.131], [7.983, 8.493, 2.927], [8.991, 0.727, 1.781], [4.203, 8.308, 1.02], [9.226, 4.236, 9.019], [3.69, 5.943, 0.871], [9.797, 4.342, 1.023], [6.955, 8.944, 7.941], [0.452, 5.313, 7.057], [3.68, 4.519, 9.131], [6.278, 5.608, 1.304], [6.78, 0.196, 2.657]]}}, "run_times": ["melt and quench on the learned potential PET-MAD-S 1.6 (with VASP's single points, to correct its pressure), 6 runs (98 to 101 atoms): 4,028 to 6,135 s each on 4 vCPUs (AMD EPYC, Intel Xeon).", "r²SCAN+rVV10 relaxation in VASP, 6 runs (98 to 101 atoms): 238 to 4,063 s each on 16 vCPUs (AMD EPYC, Intel Xeon).", "r²SCAN response to a field in VASP, 4 runs (98 to 101 atoms): 736 to 1,360 s each on 16 vCPUs (AMD EPYC, Intel Xeon).", "r²SCAN+rVV10 force constants in VASP, 4 runs (98 to 101 atoms): 296 to 514 s each on 16 vCPUs (AMD EPYC).", "r²SCAN+rVV10 elastic constants in VASP, 6 runs (98 to 101 atoms): 631 to 1,398 s each on 16 vCPUs (AMD EPYC, Intel Xeon).", "HSE06 levels in VASP, 4 runs (98 to 101 atoms): 200 to 314 s each on 16 vCPUs (AMD EPYC, Intel Xeon).", "r²SCAN optical spectrum in VASP, 4 runs (98 to 101 atoms): 405 to 1,732 s each on 16 vCPUs (AMD EPYC, Intel Xeon)."]}